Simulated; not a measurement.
{"formula": "La2Pt4CuSi3", "space_group": "P-4m2", "property": "electric field gradients and quadrupole couplings", "method": {"name": "r²SCAN", "program": "dft", "known_error": "These runs use's own PAW data, which differ from the ground state's."}, "notes": ["The gradients are for atoms at rest. Vzz is the tensor's principal value of largest size. A coupling is the size of eQVzz/h, for the isotope's tabulated quadrupole moment Q (Stone, IAEA, INDC(NDS)-0833, 2021). A site's number counts its element's sites in the structure's order.", "Spin–orbit coupling is left out, which can move the gradients at and beside Pt. In our tests it moved some heavy elements' by next to nothing, and Bi's in Bi₂Se₃ by over half."], "caution": "Some of these results are doubtful; see the notes after them.", "structure": {"cell": {"a": 4.305, "c": 9.875}, "sites": [["La", "2g", 0, 0.5, 0.2599], ["Pt", "1a", 0, 0, 0], ["Pt", "1b", 0.5, 0.5, 0], ["Pt", "2g", 0, 0.5, 0.6298], ["Cu", "1c", 0.5, 0.5, 0.5], ["Si", "1d", 0, 0, 0.5], ["Si", "2g", 0, 0.5, 0.8729]], "relaxed_in": "r²SCAN", "starting_structure": "a calculated one from the Alexandria database"}, "values": {"sites": {"La": {"Vzz_1e21_V_per_m2": -4.27, "asymmetry": 0.33, "isotope": "139La", "quadrupole_coupling_size_MHz": 21.3, "highest_NQR_line_MHz": 4.51}, "Pt1": {"Vzz_1e21_V_per_m2": 1.15, "asymmetry": 0.0, "Vzz_axis": "along c"}, "Pt2": {"Vzz_1e21_V_per_m2": -1.25, "asymmetry": 0.0, "Vzz_axis": "along c"}, "Pt3": {"Vzz_1e21_V_per_m2": 25.1, "asymmetry": 0.6, "Vzz_axis": "at right angles to c"}, "Cu": {"Vzz_1e21_V_per_m2": 3.02, "asymmetry": 0.0, "isotope": "63Cu", "quadrupole_coupling_size_MHz": 16.0, "highest_NQR_line_MHz": 8.02}, "Si1": {"Vzz_1e21_V_per_m2": -0.72, "asymmetry": 0.0}, "Si2": {"Vzz_1e21_V_per_m2": -1.09, "asymmetry": 0.28}}}, "ground_state": {"method": "r²SCAN", "program": "dft", "energy_above_hull_meV_per_atom": 5, "magnetic_order": "none"}, "notes_on_the_results": {"notes": ["At Pt1, a coarser mesh of k-points changes the gradient by 25%.", "By Löwdin's projections in the DFT code, Pt1's d orbitals hold 8.98 electrons, and dxy + dx²−y² − (dxz + dyz)/2 − dz² is −0.04, with z along the axis of Vzz; Pt2's d orbitals hold 8.98 electrons, and dxy + dx²−y² − (dxz + dyz)/2 − dz² is 0.00, with z along the axis of Vzz; Pt3's d orbitals hold 9.00 electrons, and dxy + dx²−y² − (dxz + dyz)/2 − dz² is −0.09, with z along the axis of Vzz. These counts move charge from anions to cations, so they compare only between sites with like neighbours, and to about 0.03 electron. A positive imbalance makes Vzz more positive, but uneven p orbitals, which aren't counted, often outweigh it.", "The gradient at Pt1, Pt2 and Pt3 is what is left of large parts that cancel.", "At La, Cu, Si1 and Si2, a coarser mesh of k-points may change the gradient by up to a quarter, or by 0.04 × 10²¹ V/m² where it is small.", "We haven't compared a gradient at Pt1, Pt2 and Pt3 with measurement, so the known error doesn't cover it."]}, "run_times": {"this_property": ["r²SCAN single point with electric field gradients (10 atoms, 2,250 k-points): 5.3 min on 4 vCPUs (Intel Xeon).", "r²SCAN single point with electric field gradients on a coarser k-mesh as a check (10 atoms, 1,024 k-points): 2.0 min on 4 vCPUs (Intel Xeon).", "r²SCAN single point (10 atoms, 486 k-points): 54 s on 4 vCPUs (AMD EPYC).", "Together these used 33 vCPU-minutes."]}}